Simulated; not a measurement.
{"material": "amorphous Zn₅₈Sn₂₄Mg₁₈ oxide", "nominal_atomic_percent": {"Mg": 8.04, "O": 55.36, "Sn": 10.71, "Zn": 25.89}, "how_its_cells_were_made": "The learned potential PET-MAD-S 1.6 cooled 6 melts of about 100 atoms (starting temperature 3200 to 3700 K) at 71 to 81 K/ps, with its pressure corrected to DFT's, to 45% of their starting temperature, and then to 300 K in a few ps. VASP, in r²SCAN+rVV10 without spin, then relaxed each glass's atoms and volume at 0 K. Springs kept the hot anions from pairing. So fast a quench leaves more disorder than a real glass has, and the composition may really crystallise or unmix.", "cell": "Number 3 of 6. One cell's values scatter about the glass's.", "atoms_in_the_cell": {"Mg": 8, "O": 54, "Sn": 10, "Zn": 26}, "structure": {"method": "A learned potential's quench, last relaxed in r²SCAN+rVV10 by our DFT code.", "cubic_cell_side_angstrom": 10.546, "positions_angstrom": {"Mg": [[0.54, 10.16, 9.06], [7.29, 1.1, 3.81], [1.85, 1.51, 3.91], [6.84, 6.1, 5.71], [7.87, 8.16, 9.72], [1.71, 6.99, 8.07], [9.26, 5.64, 7.48], [3.04, 2.56, 7.78]], "O": [[1.73, 8.0, 1.82], [3.45, 5.66, 0.74], [3.74, 1.96, 4.18], [2.43, 2.56, 1.95], [8.55, 10.47, 2.4], [2.72, 3.97, 6.39], [2.89, 8.92, 4.78], [7.78, 1.84, 7.06], [10.39, 3.33, 6.73], [9.69, 9.24, 10.26], [0.56, 6.05, 6.86], [6.67, 4.22, 0.15], [5.87, 7.73, 6.19], [10.02, 2.03, 1.02], [5.28, 4.84, 5.67], [8.38, 3.65, 2.38], [1.11, 0.72, 5.62], [1.2, 6.73, 9.9], [0.68, 0.19, 2.9], [9.26, 9.97, 6.07], [5.29, 8.01, 3.0], [9.18, 1.39, 4.42], [7.21, 5.98, 3.69], [4.28, 9.62, 6.89], [4.87, 3.91, 2.63], [8.57, 7.23, 6.43], [8.78, 6.51, 9.19], [4.31, 1.71, 0.04], [0.91, 3.18, 3.99], [1.52, 0.15, 0.16], [9.02, 6.95, 1.66], [6.82, 8.79, 0.9], [2.37, 0.71, 8.15], [0.48, 4.83, 1.27], [6.16, 10.32, 4.86], [9.25, 3.92, 9.54], [1.14, 8.84, 7.64], [3.6, 6.93, 7.86], [9.92, 5.24, 4.42], [6.56, 2.67, 4.77], [7.57, 4.84, 7.07], [0.25, 8.24, 4.53], [7.31, 1.49, 10.15], [6.3, 1.5, 2.19], [6.12, 7.06, 9.39], [5.33, 4.14, 8.4], [6.99, 9.39, 8.28], [3.9, 10.44, 2.21], [2.32, 5.54, 4.09], [4.85, 1.98, 7.13], [8.15, 8.53, 4.07], [9.94, 1.02, 8.36], [4.01, 8.92, 10.01], [1.84, 3.26, 9.35]], "Sn": [[4.88, 8.81, 4.83], [2.35, 10.02, 6.55], [5.1, 8.25, 8.23], [8.3, 3.02, 0.48], [9.74, 9.91, 4.01], [7.29, 7.65, 2.53], [9.7, 1.46, 6.37], [4.35, 1.91, 2.13], [0.97, 4.58, 5.49], [6.37, 3.29, 6.7]], "Zn": [[7.85, 0.58, 8.51], [7.11, 0.17, 1.08], [3.34, 0.24, 9.8], [4.89, 9.08, 1.29], [5.59, 2.69, 9.64], [2.11, 9.89, 1.9], [6.7, 4.07, 3.42], [4.09, 5.24, 7.18], [9.93, 5.61, 10.35], [1.97, 4.87, 10.36], [10.27, 8.18, 6.53], [2.9, 7.43, 0.27], [9.57, 5.27, 2.54], [5.01, 1.23, 5.4], [1.87, 7.43, 3.73], [1.43, 2.12, 0.39], [7.53, 9.0, 6.36], [5.09, 4.89, 0.96], [10.0, 0.08, 1.06], [0.06, 7.86, 0.75], [0.06, 2.89, 8.66], [9.22, 6.94, 4.6], [9.94, 2.54, 3.0], [3.92, 4.05, 4.52], [6.95, 5.39, 8.99], [1.9, 4.37, 2.56]]}}, "density": {"method": "The volume that VASP's r²SCAN+rVV10 gave after the learned potential's quench.", "known_error": "It was 4% from the measured density (root mean square) in 45 oxide glasses and dense films.", "g_per_cm3": 5.59}, "thermal_conductivity": {"method": "Calculated by the harmonic theory of Allen and Feldman, in r²SCAN+rVV10 without spin, by our plane-wave PAW DFT code. That relaxed the cell's atoms again at its volume, to 0.003 eV/Å, and found its force constants by perturbation theory, at 500 eV and Γ. They were interpolated to 4×4×4 wavevectors, with the long-ranged forces of the Born charges. A mode's diffusivity sums its couplings to the others by the heat flux, and we gave that sum's delta function a Gaussian's standard deviation of 1.1 meV, which is four spacings of the lower half of the modes. The modes have Bose–Einstein statistics, and the structure is frozen at every temperature. Anharmonicity, the long free paths of sound waves, any electrons' heat and a film's interfaces are left out.", "known_error": "It usually reads low, and it failed its check on films. For about 55 bulk oxide glasses at room temperature, it gave a median 0.8 of the measured value, and 0.65 to 1.1 for eight in ten. About a quarter of those were measured as diffusivities, which we multiplied by our own heat capacities. For 19 oxide and nitride films the median was 0.8 too, but that range was 0.5 to 1.6, and it predicted the changes between one laboratory's films no better than assuming none. In–Zn and In–Ga–Zn oxides read 0.45 to 0.75, and no oxide of Hf or Zr could be checked. Other temperatures are nearly unchecked, and the cold values can be much lower still, as Si₃N₄'s was at 100 K.", "at_300_k_w_per_m_k": 0.802, "along_x_y_and_z_at_300_k_w_per_m_k": [0.855, 0.798, 0.753], "by_temperature_w_per_m_k": {"100 K": 0.447, "150 K": 0.592, "200 K": 0.69, "250 K": 0.756, "300 K": 0.802, "400 K": 0.857, "500 K": 0.887, "600 K": 0.904}}, "dielectric_response": {"method": "Perturbation theory in r²SCAN+rVV10 by our DFT code, on a shifted 2×2×2 mesh, with the ions' part from the harmonic modes at Γ. One soft mode can dominate that part in a cell.", "known_error": "These weren't themselves checked against measurements. In 356 oxide cells both constants were a median 2% above those of a method in VASP, whose static constant erred by about 25% against measured oxides. That one was 1.6 to 1.8 times too high for five of nine films with much La or Zr, and only 0.4 to 0.6 of the four highest measured constants, those of Nb₂O₅, SrTa₂O₆, LaLuO₃ and a bismuth borate.", "electronic_dielectric_constant": 4.1, "static_dielectric_constant": 12.8, "mean_born_charges_e": {"Mg": 2.08, "O": -2.03, "Sn": 3.86, "Zn": 2.1}}, "run_times": ["r²SCAN+rVV10 relaxation, perturbation theory with a field and Allen–Feldman sums in our DFT code (98 atoms): 643 s on 16 vCPUs (AMD EPYC)."]}